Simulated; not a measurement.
{"formula": "Na3RuBr7", "space_group": "Cm", "property": "electric field gradients and quadrupole couplings", "method": {"name": "r²SCAN+rVV10", "program": "dft", "known_error": "In our tests on 74 crystals, none a known magnet or with a U, 83 quadrupole couplings lay typically 10% from the measured ones, but small ones can be far off, and in four salts with nearly degenerate d orbitals Fe's Mössbauer splittings were mostly 1.6 to 3 times too large."}, "notes": ["The gradients are for atoms at rest. Vzz is the tensor's principal value of largest size. A coupling is the size of eQVzz/h, for the isotope's tabulated quadrupole moment Q (Stone, IAEA, INDC(NDS)-0833, 2021). A site's number counts its element's sites in the structure's order.", "The gradients are those of the magnetic state, whose order, uneven filling of the orbitals or slight distortion can give a site a gradient or an asymmetry that the structure's symmetry forbids. Where it makes a site's atoms differ, the largest is given. An NQR line leaves out the hyperfine field of that order, which would split it.", "The remaining notes are on the crystal's structure and ground state.", "Without a U, the gap in r²SCAN+rVV10 of a compound with moments on an open d shell can be several times too narrow.", "r²SCAN+rVV10 can choose the wrong magnetic order, or give one to a crystal that really has none."], "caution": "The crystal's structure or ground state is in some doubt; see the notes after the results.", "values": {"sites": {"Na1": {"Vzz_1e21_V_per_m2": -0.84, "asymmetry": 0.72, "isotope": "23Na", "quadrupole_coupling_size_MHz": 2.12, "highest_NQR_line_MHz": 1.15}, "Na2": {"Vzz_1e21_V_per_m2": 0.99, "asymmetry": 0.7, "isotope": "23Na", "quadrupole_coupling_size_MHz": 2.5, "highest_NQR_line_MHz": 1.35}, "Ru": {"Vzz_1e21_V_per_m2": 18.9, "asymmetry": 0.22, "isotope": "101Ru", "quadrupole_coupling_size_MHz": 210, "highest_NQR_line_MHz": 62.5}, "Br1": {"Vzz_1e21_V_per_m2": -2.92, "asymmetry": 0.55, "Vzz_axis": "at 73° to its shortest bond (to Na)", "isotope": "79Br", "quadrupole_coupling_size_MHz": 21.8, "highest_NQR_line_MHz": 11.4}, "Br2": {"Vzz_1e21_V_per_m2": 38.5, "asymmetry": 0.24, "Vzz_axis": "towards a neighbouring Ru", "isotope": "79Br", "quadrupole_coupling_size_MHz": 288, "highest_NQR_line_MHz": 145}, "Br3": {"Vzz_1e21_V_per_m2": 33.9, "asymmetry": 0.01, "Vzz_axis": "towards a neighbouring Ru", "isotope": "79Br", "quadrupole_coupling_size_MHz": 253, "highest_NQR_line_MHz": 127}, "Br4": {"Vzz_1e21_V_per_m2": 36.8, "asymmetry": 0.11, "Vzz_axis": "towards a neighbouring Ru", "isotope": "79Br", "quadrupole_coupling_size_MHz": 275, "highest_NQR_line_MHz": 138}, "Br5": {"Vzz_1e21_V_per_m2": 36.9, "asymmetry": 0.1, "Vzz_axis": "towards a neighbouring Ru", "isotope": "79Br", "quadrupole_coupling_size_MHz": 276, "highest_NQR_line_MHz": 138}}}, "structure": {"cell": {"a": 11.297, "b": 8.773, "c": 7.05, "beta": 94.24}, "sites": [["Na", "2a", 0, 0, 0], ["Na", "4b", 0.1708, 0.2741, 0.4686], ["Ru", "2a", 0.6631, 0, 0.969], ["Br", "2a", 0.0635, 0, 0.3889], ["Br", "2a", 0.5308, 0, 0.2392], ["Br", "2a", 0.8004, 0, 0.6973], ["Br", "4b", 0.035, 0.302, 0.801], ["Br", "4b", 0.2894, 0.2971, 0.1206]], "relaxed_in": "r²SCAN+rVV10", "starting_structure": "a calculated one from the Alexandria database"}, "ground_state": {"method": "r²SCAN+rVV10", "program": "dft", "energy_above_hull_meV_per_atom": 76, "magnetic_order": "antiferromagnetic", "kind_of_order_is_decided_in_this_method": false}, "notes_on_the_results": {"notes": ["By Löwdin's projections, Br2's p orbital along the axis of Vzz holds 1.58 electrons, and the two across it 1.92 each on average; Br4's p orbital along the axis of Vzz holds 1.58 electrons, and the two across it 1.91 each on average; Br5's p orbital along the axis of Vzz holds 1.57 electrons, and the two across it 1.90 each on average. These counts move charge from anions to cations, so they compare only between sites with like neighbours, and to about 0.03 electron. In our tests such counts followed large changes of a gradient, but not always those of about 10%.", "The remaining notes are on the crystal's structure and ground state.", "The magnetic order is undecided, since the lowest states are too close to rank with confidence. The spins lie 7.0 Å or more apart and hardly couple, so they would be paramagnetic at all but the lowest temperatures.", "The gap depends on the order: in r²SCAN+rVV10 and on the same k-points, another state, with a net moment of 2.0 μB per formula unit, has a gap that is 0.12 eV narrower.", "The ground state leaves out spin–orbit coupling, which is strong on Ru, and can change or remove the moments, and with them the order and any gap."]}, "run_times": {"this_property": ["r²SCAN+rVV10 single point with electric field gradients (22 atoms, 60 k-points, spin-polarised): 83 s on 16 vCPUs (Intel Xeon).", "r²SCAN+rVV10 single point (22 atoms, 60 k-points, spin-polarised): 1.8 min on 16 vCPUs (Intel Xeon).", "Together these used 50 vCPU-minutes."]}}